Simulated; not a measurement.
{"formula": "CaLa3Mn4O10", "space_group": "Pc", "property": "relaxed structure and formation energy", "method": {"name": "r²SCAN+U (U = 1.7 eV on Mn)", "program": "dft", "known_error": "On oxides and halides with a U in our tests, it missed measured formation enthalpies by 0.03 eV per atom and volumes by 1% on average. Its competing phases and elements may have used any of our builds. Put on one zero, their energies agreed within 0.13 meV per atom in nine of ten, but about one magnetic run in fifty ended in another state."}, "notes": ["A learned potential took the relaxation's first steps, and DFT finished it. No distortion of lower symmetry was looked for, except any that an order of spins or orbitals brings, so the crystal may be unstable against one.", "The hull is built from a list of measured and predicted phases of these elements, in the same method. Most of those were relaxed by a learned potential and then loosely by DFT, which in a few left the potential's cell as it was.", "The energies of the metals with a U, and of O₂, F₂ and Cl₂, each have a shift that is fitted to measured formation enthalpies.", "A label such as La1 counts that element's sites, in the structure's order.", "The formation energy is relative to fcc Ca, double hcp La, Mn's fitted energy and O₂'s fitted energy.", "In our tests on oxides, the gap in r²SCAN with a U missed measured ones by 0.5 eV on average, and was about as often too wide as too narrow.", "r²SCAN+U can choose the wrong magnetic order, or give one to a crystal that really has none."], "caution": "Some of these results are doubtful; see the notes after them.", "values": {"formation_energy_eV_per_atom": -2.871, "energy_above_hull_meV_per_atom": 35, "band_gap_eV": 0.92, "gap_is_direct": false, "least_direct_gap_eV": 1.01, "density_g_per_cm3": 5.53, "volume_Å3_per_atom": 13.95, "magnetic_order": "antiferromagnetic", "kind_of_order_is_decided_in_this_method": true, "net_moment_μB_per_formula_unit": 0.0, "dimensions_of_bonding": 3, "is_polar": true, "nearest_neighbours_Å": {"Mn–O": 1.94, "Ca–O": 2.32, "La–O": 2.33}, "neighbours": {"Ca": "6 O at 2.32 to 2.70 Å [1 more O at 3.14 Å]", "La1": "7 O (6 at 2.36 to 2.68 and 1 at 3.11 Å) [1 more O at 3.22 Å]", "La2": "8 O (6 at 2.33 to 2.68 and 2 at 3.12 to 3.19 Å) and 1 Mn at 3.16 Å [1 more O at 3.43 Å]", "La3": "8 O (6 at 2.39 to 2.64 and 2 at 3.01 to 3.18 Å) [1 more O at 3.34 Å]", "Mn1 and Mn3": "4 O at 1.98 to 2.10 Å [MnO₄ tetrahedron, angles 100 to 130°]", "Mn2": "6 O at 2.06 to 2.28 Å [MnO₆ octahedron, uneven bonds, angles 86 to 98°]", "Mn4": "6 O (4 at 1.94 to 1.96 and 2 at 2.22 to 2.37 Å) [MnO₆ octahedron, uneven bonds, angles 86 to 96°]", "O1": "2 Mn at 2.06 and 2.07 Å (120° apart), 1 Ca at 2.34 Å and 1 La at 2.37 Å", "O2, O7 and O9": "2 Mn at 1.94 to 2.10 Å (156 to 163° apart), 2 La at 2.41 to 2.68 Å and 1 Ca at 2.44 to 2.70 Å", "O3": "2 Mn at 1.98 and 2.22 Å, 1 La at 2.33 Å and 1 Ca at 2.37 Å", "O4": "2 Mn at 1.96 and 2.09 Å (154° apart) and 3 La (1 at 2.44, 1 at 2.64 and 1 at 2.66 Å)", "O5 and O8": "2 Mn (1 at 2.01 to 2.03 and 1 at 2.28 to 2.37 Å) and 3 La (2 at 2.36 to 2.51 and 1 at 3.11 to 3.18 Å)", "O6": "2 Mn at 2.00 and 2.15 Å, 1 Ca at 2.32 Å and 2 La at 2.44 and 3.19 Å", "O10": "2 Mn at 2.09 and 2.10 Å (121° apart) and 2 La at 2.39 and 2.41 Å"}, "shortest_distances_of_other_pairs_Å": {"Ca–Mn": 3.12, "Mn–Mn": 3.57, "Ca–La": 3.6, "La–La": 3.74}, "lowest_mixture_of_other_formulas": [{"formula": "MnO", "space_group": "Fm-3m", "share_of_atoms": 0.333, "formation_energy_eV_per_atom": -1.97, "structure_is_from": "the Materials Project"}, {"formula": "La2O3", "space_group": "P-3m1", "share_of_atoms": 0.278, "formation_energy_eV_per_atom": -3.771, "structure_is_from": "the Materials Project"}, {"formula": "LaMnO3", "space_group": "Pnma", "share_of_atoms": 0.278, "formation_energy_eV_per_atom": -3.01, "structure_is_from": "the Materials Project"}, {"formula": "CaO", "space_group": "Fm-3m", "share_of_atoms": 0.111, "formation_energy_eV_per_atom": -3.293, "structure_is_from": "the Materials Project"}], "energy_above_that_mixture_meV_per_atom": 35}, "structure": {"cell": {"a": 5.644, "b": 5.545, "c": 16.963, "beta": 108.89}, "sites": [["Ca", "2a", -0.0085, 0.2154, -0.0009], ["La", "2a", 0.2523, 0.22, 0.2684], ["La", "2a", 0.4599, 0.2771, 0.5006], ["La", "2a", 0.735, 0.2768, 0.7762], ["Mn", "2a", 0.0632, 0.3012, 0.6336], ["Mn", "2a", 0.3628, 0.2515, 0.8899], ["Mn", "2a", 0.6531, 0.2061, 0.1317], ["Mn", "2a", 0.8645, 0.2483, 0.3897], ["O", "2a", -0.0019, 0.3324, 0.1325], ["O", "2a", 0.0538, 0.0242, 0.868], ["O", "2a", 0.081, 0.2011, 0.5236], ["O", "2a", 0.1146, 0.457, 0.3664], ["O", "2a", 0.2952, 0.2259, 0.7501], ["O", "2a", 0.4109, 0.2913, 0.0203], ["O", "2a", 0.6006, 0.038, 0.3999], ["O", "2a", 0.6383, 0.2851, 0.2457], ["O", "2a", 0.6735, 0.4757, 0.9057], ["O", "2a", 0.7206, 0.1651, 0.6374]], "relaxed_in": "r²SCAN+U (U = 1.7 eV on Mn)", "before_relaxation": {"source": "a calculated one from the Materials Project", "space_group": "Pc", "cell": {"a": 5.773, "b": 5.621, "c": 17.02, "beta": 109.11}, "sites": [["Ca", "2a", 0, 0.2125, 0], ["La", "2a", 0.263, 0.2197, 0.2694], ["La", "2a", 0.4566, 0.282, 0.5006], ["La", "2a", 0.7335, 0.2777, 0.7776], ["Mn", "2a", 0.0603, 0.3032, 0.6342], ["Mn", "2a", 0.3629, 0.2494, 0.8897], ["Mn", "2a", 0.663, 0.2021, 0.132], ["Mn", "2a", 0.8652, 0.2491, 0.3891], ["O", "2a", 0.0089, 0.3222, 0.1337], ["O", "2a", 0.0532, 0.0229, 0.8659], ["O", "2a", 0.0915, 0.2, 0.5242], ["O", "2a", 0.1113, 0.4609, 0.364], ["O", "2a", 0.3048, 0.2152, 0.7495], ["O", "2a", 0.4109, 0.2969, 0.0212], ["O", "2a", 0.6056, 0.038, 0.4019], ["O", "2a", 0.6329, 0.2912, 0.2449], ["O", "2a", 0.6731, 0.4753, 0.9055], ["O", "2a", 0.7154, 0.1773, 0.6369]]}}, "notes_on_the_results": {"notes": ["Through its 6 O, Ca shares faces with 2 La and 1 Mn, edges with 2 Mn, and corners with 6 La and 5 Mn. Through its 7 O, La1 shares faces with 2 La and 1 Mn, edges with 1 La and 4 Mn, and corners with 3 Ca, 4 La and 3 Mn. Through its 8 O, La2 shares faces with 1 Ca, 1 La and 3 Mn, edges with 2 Mn, and corners with 3 Ca, 7 La and 3 Mn. Through its 8 O, La3 shares faces with 1 Ca, 1 La and 3 Mn, edges with 1 La and 2 Mn, and corners with 9 La and 3 Mn. Through its 4 to 6 O, each Mn shares faces with 0 to 1 Ca and 0 to 4 La, edges with 0 to 2 Ca and 1 to 3 La, and corners with 0 to 2 Ca, 0 to 5 La and 4 to 6 Mn (Mn–O–Mn 120 to 163°).", "No other structure of this formula was found to lie lower.", "Occupations of the d shells' natural orbitals, out of 1 for each spin, with U = 1.7 eV on Mn: Mn1, majority 1.00, 0.99, 0.98 × 2, 0.96 and minority 0.10, 0.08 × 2, 0.05, 0.04; Mn2, majority 1.00, 0.99 × 2, 0.97, 0.92 and minority 0.12, 0.10, 0.05, 0.04 × 2; Mn3, majority 1.00, 0.99, 0.98 × 2, 0.96 and minority 0.10, 0.08 × 2, 0.05, 0.04; Mn4, majority 1.00, 0.99 × 2, 0.98, 0.58 and minority 0.22, 0.13, 0.08, 0.06 × 2.", "The electrons with a U may settle in several states, and this is the lowest that a search found in this cell.", "The band gap is indirect, from the zone-boundary point k = (0.5, 0, 0) to a point near k = (0.37, 0.48, −0.42). The least direct gap lies at the zone-boundary point k = (0.5, 0.5, −0.5). Here k is in the reciprocal axes of the conventional cell."]}, "run_times": {"relaxation_and_ground_state": ["The learned potential PET-OMat, first guess at the structure, which DFT may not use (36 atoms): 10 s on 4 vCPUs (Intel Xeon).", "r²SCAN+U single point, 62 runs (spin-polarised): from 11 s (36 atoms, 12 k-points, light settings) to 5.5 min (36 atoms, 105 k-points) on 16 vCPUs, summing to 43 min.", "r²SCAN+U search for the lowest filling of the orbitals (36 atoms, 9 k-points, spin-polarised, light settings): 7.5 min on 4 vCPUs (Intel Xeon).", "r²SCAN+U search for the lowest filling of the orbitals (36 atoms, 9 k-points, spin-polarised, light settings): 16 s on 16 vCPUs (AMD EPYC).", "r²SCAN+U relaxation, 5 runs (36 atoms, spin-polarised): from 83 s (36 k-points, 7 steps) to 3.3 min (36 k-points, 8 steps) on 16 vCPUs, summing to 11 min.", "r²SCAN+U single point with band energies, 5 runs (36 atoms, 105 k-points, spin-polarised): from 95 s (bands at 34 k-points) to 4.4 min (bands at 178 k-points) on 16 vCPUs, summing to 14 min.", "Together these used 19 vCPU-hours."]}}